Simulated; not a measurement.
{"material": "amorphous Ge₂₇Sb₁₀Se₃₄Te₂₉", "nominal_atomic_percent": {"Ge": 27.0, "Sb": 10.0, "Se": 34.0, "Te": 29.0}, "how_its_cells_were_made": "A learned potential (a NEP) cooled 6 melts of about 100 atoms (starting temperature 1200 K) at 0.7 K/ps, under 0.3 GPa, and another, PET-MAD, annealed them. VASP, in r²SCAN+rVV10 without spin, then relaxed each glass's atoms and volume at 0 K. The melts were cooled under a load, which was chosen to bring six trial glasses near their measured densities. So fast a quench leaves more disorder than a real glass has, and the composition may really crystallise or unmix.", "cell": "Number 6 of 6. One cell's values scatter about the glass's.", "atoms_in_the_cell": {"Ge": 27, "Sb": 10, "Se": 34, "Te": 29}, "structure": {"method": "A learned potential's quench, last relaxed in r²SCAN+rVV10 by our DFT code.", "cubic_cell_side_angstrom": 14.696, "positions_angstrom": {"Ge": [[8.97, 0.6, 5.96], [5.78, 7.37, 5.9], [12.89, 9.68, 9.81], [3.63, 4.29, 5.97], [0.4, 13.38, 13.51], [1.38, 11.48, 2.94], [9.2, 3.59, 1.74], [4.63, 14.21, 9.14], [8.57, 3.7, 12.52], [6.61, 11.89, 4.83], [11.14, 6.23, 2.77], [11.25, 2.99, 9.65], [14.12, 10.09, 13.41], [5.07, 4.09, 2.51], [8.76, 0.06, 2.78], [11.75, 12.25, 3.47], [1.75, 8.14, 1.14], [5.95, 13.13, 12.38], [6.79, 9.64, 13.62], [5.04, 7.09, 11.69], [7.32, 0.88, 14.56], [11.21, 6.61, 8.48], [3.15, 12.47, 6.13], [2.87, 5.23, 9.63], [8.91, 10.8, 1.95], [3.48, 9.38, 14.33], [0.83, 5.58, 3.9]], "Sb": [[9.77, 11.39, 7.66], [1.26, 6.58, 12.41], [0.95, 14.43, 1.31], [13.12, 13.16, 10.57], [12.46, 14.06, 7.22], [14.01, 4.58, 7.04], [8.96, 7.32, 11.29], [0.22, 3.25, 0.78], [7.94, 6.66, 3.09], [11.9, 3.05, 13.52]], "Se": [[7.33, 5.33, 11.12], [11.37, 3.78, 2.68], [3.74, 10.2, 6.46], [6.64, 10.65, 2.76], [2.17, 9.28, 3.28], [4.02, 1.21, 10.74], [2.4, 1.88, 0.63], [2.32, 6.31, 5.69], [1.97, 5.76, 1.78], [3.55, 2.93, 4.08], [8.05, 14.11, 12.81], [9.99, 12.92, 1.51], [5.42, 11.54, 14.05], [14.61, 11.24, 9.57], [0.43, 14.58, 11.44], [6.44, 14.59, 1.81], [11.43, 5.14, 6.62], [1.03, 12.53, 5.08], [1.48, 11.27, 13.01], [5.59, 7.9, 14.63], [4.87, 13.56, 4.84], [9.55, 1.47, 0.54], [12.84, 8.24, 7.93], [8.99, 9.74, 14.49], [2.94, 12.75, 1.69], [2.56, 13.62, 8.13], [0.74, 6.28, 9.88], [5.9, 12.43, 10.11], [13.33, 8.45, 11.81], [2.95, 8.65, 11.97], [13.97, 11.99, 1.93], [12.07, 11.5, 6.51], [8.75, 12.87, 4.97], [9.03, 7.51, 8.66]], "Te": [[14.49, 3.26, 4.59], [6.17, 10.59, 7.05], [5.05, 6.76, 3.26], [11.61, 5.36, 10.79], [7.54, 3.86, 3.91], [12.58, 12.31, 13.34], [6.14, 0.73, 7.38], [11.58, 0.75, 4.98], [14.56, 3.59, 12.68], [9.81, 14.18, 8.4], [12.93, 1.1, 0.64], [10.78, 9.69, 3.27], [8.89, 5.52, 14.57], [13.82, 8.6, 0.91], [11.07, 1.19, 11.5], [11.52, 6.6, 0.05], [13.6, 2.36, 8.73], [8.44, 7.83, 5.5], [3.86, 14.53, 12.89], [2.65, 3.1, 8.11], [4.51, 7.08, 8.96], [3.36, 4.58, 12.13], [6.21, 3.0, 13.67], [9.18, 3.24, 8.01], [10.6, 10.78, 10.38], [6.12, 4.77, 6.57], [13.51, 7.21, 3.87], [7.13, 2.2, 9.58], [6.83, 9.29, 11.01]]}}, "density": {"method": "The volume that VASP's r²SCAN+rVV10 gave after the learned potential's quench.", "known_error": "It was about 4% under the measured density in 32 chalcogenide glasses and films.", "g_per_cm3": 5.0}, "thermal_conductivity": {"method": "Calculated by the harmonic theory of Allen and Feldman, in r²SCAN+rVV10 without spin, by our plane-wave PAW DFT code. That relaxed the cell's atoms again at its volume, to 0.003 eV/Å, and found its force constants by perturbation theory, at 300 eV and Γ. They were interpolated to 4×4×4 wavevectors, with the long-ranged forces of the Born charges. A mode's diffusivity sums its couplings to the others by the heat flux, and we gave that sum's delta function a Gaussian's standard deviation of 0.34 meV, which is four spacings of the lower half of the modes. The modes have Bose–Einstein statistics, and the structure is frozen at every temperature. Anharmonicity, the long free paths of sound waves, any electrons' heat and a film's interfaces are left out.", "known_error": "It usually reads low, and it failed its check on changes. For about 35 chalcogenide glasses and films at room temperature, it gave a median of about 0.75 of the measured value, and 0.6 to 1.15 for eight in ten. Most bulk selenides read about 0.7, as did Ge₂Sb₂Te₅, the best-measured film, while one laboratory's films and two Te-rich glasses mostly read high. It followed the changes among bulk Ge–Ga–Se glasses, but among like tellurides it did worse than assuming none. Other temperatures are unchecked, and many such glasses soften or crystallise below 600 K.", "at_300_k_w_per_m_k": 0.138, "along_x_y_and_z_at_300_k_w_per_m_k": [0.134, 0.132, 0.149], "by_temperature_w_per_m_k": {"100 K": 0.127, "150 K": 0.134, "200 K": 0.136, "250 K": 0.138, "300 K": 0.138, "400 K": 0.139, "500 K": 0.139, "600 K": 0.14}}, "dielectric_response": {"method": "Perturbation theory in r²SCAN+rVV10 by our DFT code, on one shifted k-point, with the ions' part from the harmonic modes at Γ. One soft mode can dominate that part in a cell.", "known_error": "These weren't checked against measurements, and defect levels in a quenched cell's gap can inflate them. In 99 chalcogenide cells the electronic constant was a median 6% above that of a method in VASP, and the static one 9%. In this cell, the program warned that the k-points may be too few for this response.", "electronic_dielectric_constant": 11.8, "static_dielectric_constant": 20.8, "mean_born_charges_e": {"Ge": 2.4, "Sb": 2.7, "Se": -1.79, "Te": -1.06}}, "run_times": ["r²SCAN+rVV10 relaxation, perturbation theory with a field and Allen–Feldman sums in our DFT code (100 atoms): 1,232 s on 16 vCPUs (AMD EPYC)."]}